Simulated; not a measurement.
{"formula": "Mg3Pt2Sn", "space_group": "Pmc2_1", "property": "plasma frequency and Fermi velocity", "method": {"name": "r²SCAN", "program": "The DFT code and BoltzTraP2 26.3.1", "known_error": "In our tests on 28 metals, its plasma frequencies missed the measured ones by 13% in the median and were mostly too high, most of all in the magnets Fe and FeSn, at 1.7 and 2.6 times the measured."}, "notes": ["BoltzTraP2 interpolated the bands from 1080 irreducible k-points. The sums over the Fermi surface are at 300 K, without spin–orbit coupling. The plasma frequency is Drude's, unscreened. All electrons are taken to have one mean free path λ, which isn't calculated. Correlations that make electrons heavier are left out."], "structure": {"cell": {"a": 4.115, "b": 8.379, "c": 6.408}, "sites": [["Mg", "2a", 0, 0.0699, 0], ["Mg", "2a", 0, 0.2956, 0.4], ["Mg", "2b", 0.5, 0.1963, 0.6967], ["Pt", "2a", 0, 0.3956, 0.7933], ["Pt", "2b", 0.5, 0.1122, 0.2896], ["Sn", "2b", 0.5, 0.408, 0.0899]], "relaxed_in": "r²SCAN", "starting_structure": "a calculated one from the Alexandria database"}, "values": {"plasma_frequency_eV": 4.73, "rms_fermi_velocity_1e5_m_per_s": 6.37, "resistivity_times_mean_free_path_1e-16_ohm_m2": 15.6, "lowest_plasma_frequency_eV": 3.92, "highest_plasma_frequency_eV": 5.57, "resistivity_times_mean_free_path_along_best_axis_1e-16_ohm_m2": 12.2, "resistivity_times_mean_free_path_along_worst_axis_1e-16_ohm_m2": 19.6}, "ground_state": {"method": "r²SCAN", "program": "dft", "energy_above_hull_meV_per_atom": 78, "magnetic_order": "none"}, "notes_on_the_results": {"notes": ["The plasma frequency is 5.57 eV along a, 4.54 along c and 3.92 along b, with a root mean square of 4.73. On their own k-mesh, these sums have 0.39 states per eV and atom at the Fermi level.", "The resistivity times λ is 12.2 × 10⁻¹⁶ Ω m² along a, 16.9 along c and 19.6 along b, with a harmonic mean of 15.6."]}, "run_times": {"this_property": ["r²SCAN single point with band energies, 7 runs (12 atoms, 200 k-points): from 13 s (bands at 69 k-points) to 60 s (bands at 1,080 k-points) on 16 vCPUs (AMD EPYC), summing to 3.6 min.", "BoltzTraP2, band interpolation and Boltzmann transport, 4 runs (12 atoms): from 7 s (6 bands, 69 irreducible k-points) to 19 s (7 bands, 1,080 irreducible k-points) on 4 vCPUs (AMD EPYC), summing to 40 s.", "Together these used 61 vCPU-minutes."]}}